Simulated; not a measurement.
{"series": "A molecule breaks one of a surface atom's bonds (the etchant: HCl; the proton's relay: none; the surface: β-Si₃N₄(0001) with 6.0 NH₂ and 6.0 NH per nm²; the site: 1; the atom's end groups at first: F; the reacting element: Ti; the kind of bond: one to the solid; the earlier steps' gas: HF)", "what_changes": "the number of earlier steps on that atom", "about": "These values are gathered from the members' own records, and the series may have further members that aren't given here. A pair of members is compared in the methods that have both. The methods disagree on it if two put it in opposite orders, each by more than any stated margin, and it's otherwise too close to tell if one is within that margin. Signs are counted likewise. A percentage is null where the mean size is within the margin. Agreement between methods doesn't show that they're right.", "quantities": [{"quantity": "the reaction energy, in eV", "methods_and_checks": ["Plane-wave PAW DFT on slabs in VASP 6.6.1, with no zero-point terms. A learned potential proposed the structures, r²SCAN+rVV10 converged them, and any other method is a single point on those. Where 17 saddles from the same search were set against experiments, mostly for small molecules on silicon and metals, r²SCAN+rVV10's energy from the gas was off by 0.38 eV on average (70% of their mean size), and too low in 16. Against seven measured activation energies of eliminations from silanes, halodisilanes and germanes in the gas, r²SCAN+rVV10 with zero-point terms was off by 0.18 eV on average (8%), and missed our mark on the changes between like reactions (0.28 eV off, or about 100% of their mean size). On those molecules ωB97M-V (7%) and CCSD(T) (5%) met our marks. The highest step of one atom's removal didn't predict the measured activation energies of eight whole etches of Si and SiO₂, and missed our mark. Three of those, all by halogens or their atoms, had a stage for which no path to a stable product was found, and the other five were off by 0.8 eV on average (about 80%). These checks, and any counts of repeated searches, are from calculations in our DFT code, another code. The quickest 26 of 28 steps that were searched afresh in both codes had the same sort of outcome, though in one a search found only a part of the path. Their r²SCAN+rVV10 barriers and other energies differed by a mean 0.018 eV (under 2%), and by at most 0.05 eV but for two reaction energies (0.13 and 0.28 eV), whose searches probably found different products. The other 2 weren't compared. RPBE has no dispersion term, so can put a state that dispersion binds, as it does a large adsorbed molecule, far too high. The methods' agreement is therefore also counted without it."], "agreement": {"margin": 0.03, "all methods but RPBE": {"on_each_pair's_order": {"agree": 3, "disagree": 0}}, "all methods": {"on_each_pair's_order": {"agree": 1, "disagree": 2}}, "HSE06-D3(BJ) against r²SCAN+rVV10": {"on_each_pair's_order": {"agree": 3, "disagree": 0}, "mean_difference": 0.07, "mean_absolute_difference_as_percent_of_the_mean_size": 8.2}, "rev-vdW-DF2 against r²SCAN+rVV10": {"on_each_pair's_order": {"agree": 3, "disagree": 0}, "mean_difference": 0.0267, "mean_absolute_difference_as_percent_of_the_mean_size": 20.3}, "RPBE against r²SCAN+rVV10": {"on_each_pair's_order": {"agree": 1, "disagree": 2}, "mean_difference": -0.09, "mean_absolute_difference_as_percent_of_the_mean_size": 104.3}}}, {"quantity": "the adsorption energy, in eV"}]}